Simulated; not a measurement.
{"formula": "SrSnO3", "space_group": "Pnma", "property": "surface energy and band edges", "of": {"face": "(0 1 0)", "terminations": ["SrO, with O at 1.74 Å beneath it as cut", "O, with Sn at 0.29 Å beneath it as cut"]}, "method": {"name": "r²SCAN on a slab, with HSE06 for the band edges that are marked so", "program": "dft", "known_error": "In our tests on ten faces, ionisation energies were on average 0.4 eV off in HSE06 and 0.8 in r²SCAN, and up to 1.1 and 1.7 too low (MgO), and seven faces' affinities 0.3 and 0.4 eV off on average, and up to 0.9 and 1.2; the surface energy is untested."}, "notes": ["The band edges are the crystal's own, and leave out the face's states in the gap, which either side may hold.", "The cut breaks 18.3 Sr–O (2.54 to 2.85 Å) and 6.1 Sn–O (2.06 Å) bonds per nm², for the two new faces together.", "The slab's two sides differ, so its energy and stress are their means, and any pair of numbers is in the order of the terminations.", "The slab is bare and stoichiometric. A learned potential (PET-OMat) chose its cut and starting positions, from which r²SCAN relaxed it, with its middle held. A reconstruction may have been missed.", "The values leave out spin–orbit coupling.", "The remaining notes are on the crystal's structure and ground state.", "The gap in r²SCAN is typically 20 to 30% too narrow, by our tests."], "structure": {"cell": {"a": 5.73, "b": 8.09, "c": 5.72}, "sites": [["Sr", "4c", 0.0272, 0.25, 0.4945], ["Sn", "4a", 0, 0, 0], ["O", "4c", 0.4863, 0.25, 0.5671], ["O", "8d", 0.217, 0.5353, 0.7166]], "relaxed_in": "r²SCAN", "starting_structure": "a measured one from the Crystallography Open Database", "slab": {"atoms": 60, "thickness_A": 24.3, "surface_cell": {"a": 5.72, "b": 5.73, "gamma": 90.0}}}, "values": {"mean_surface_energy_J_per_m2": 1.32, "ionisation_energy_eV": [4.42, 6.26], "electron_affinity_eV": [1.8, 3.63], "ionisation_energy_hse06_eV": [5.16, 6.89], "electron_affinity_hse06_eV": [1.63, 3.35], "filled_surface_states_above_valence_top_eV": 0.21, "empty_surface_states_below_conduction_bottom_eV": 0.96, "mean_tensile_surface_stress_averaged_over_directions_N_per_m": 2.1, "outer_atoms_move_out_from_slab_middle_A": [{"Sr": -0.16, "O": 0.01}, {"O": -0.07}]}, "measured": ["Measured on SrSnO3 (Pnma): ionisation energy 7.923 eV (film, 11 nm, in situ UPS).", "Measured on SrSnO3 (Pnma): ionisation energy 8.024 eV (film, 11 nm, in situ UPS)."], "ground_state": {"method": "r²SCAN", "program": "dft", "energy_above_hull_meV_per_atom": 0, "magnetic_order": "none"}, "run_times": {"this_property": ["The learned potential PET-OMat, first guess at the structure, which DFT may not use (20 atoms): 10 s on 4 vCPUs (AMD EPYC).", "The learned potential PET-OMat, screening and relaxations of candidate slabs, 3 runs (at most 128 atoms): from 97 s (1 face) to 10 min (12 faces) on 16 vCPUs (AMD EPYC), summing to 14 min.", "r²SCAN single point, 5 runs (cell with vacuum): from 20 s (40 atoms, 16 k-points) to 53 s (60 atoms, 12 k-points) on 16 vCPUs (AMD EPYC), summing to 3.6 min.", "r²SCAN single point, 8 runs: from 12 s (20 atoms, 48 k-points) to 1.8 min (40 atoms, 12 k-points, cell with vacuum) on 4 vCPUs (AMD EPYC), summing to 6.7 min.", "r²SCAN relaxation in a fixed cell, 6 runs (cell with vacuum): from 87 s (40 atoms, 9 k-points, 6 steps) to 2.5 min (60 atoms, 6 k-points, 6 steps) on 16 vCPUs (AMD EPYC), summing to 11 min.", "r²SCAN single point with band energies, 3 runs (60 atoms, cell with vacuum): from 2.7 min (16 k-points, bands at 28 k-points) to 3.1 min (12 k-points, bands at 22 k-points) on 16 vCPUs (AMD EPYC), summing to 8.7 min.", "r²SCAN single point with band energies, 2 runs (20 atoms, bands at 1 k-point): 11 s (36 k-points) and 12 s (32 k-points) on 4 vCPUs (AMD EPYC).", "HSE06 single point, 4 runs: from 24 s (20 atoms, 32 k-points) to 6.3 min (40 atoms, 6 k-points, cell with vacuum) on 16 vCPUs (AMD EPYC), summing to 17 min.", "Together these used 15 vCPU-hours.", "These runs were for 3 cuts of its faces together."]}}